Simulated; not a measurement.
{"formula": "CaBi4Cu3O12", "space_group": "Im-3", "property": "magnetic ground state among collinear orders", "method": {"name": "r²SCAN", "program": "dft", "known_error": "On oxides and halides that come out as metals without a U in our tests, it told rightly whether a magnet has a net moment or is an antiferromagnet in 25 of 44, and gave moments to 32 of 38 that have no magnetic order. Its competing phases and elements may have used any of our builds. Put on one zero, their energies agreed within 0.13 meV per atom in nine of ten, but about one magnetic run in fifty ended in another state."}, "notes": ["The moments are spins alone, and a site's is that within a sphere whose radius is about 0.4 of its atom's shortest bond.", "The values with spin–orbit coupling rest on a further run, with no atom moved and the spins started along c. All the others leave it out.", "r²SCAN binds monovalent Cu in oxides too weakly against divalent Cu and the metal, by about 0.1 eV for each Cu atom in our test against measurement. So it makes Cu₂O unstable against CuO and Cu, though the real one is stable.", "Without a U, r²SCAN can turn an insulating oxide or halide with moments into a metal.", "r²SCAN can give a metal moments that are too large, or that the real one lacks, and can choose the wrong order."], "caution": "Some of these results are doubtful; see the notes after them.", "structure": {"cell": {"a": 8.089}, "sites": [["Ca", "2a", 0, 0, 0], ["Bi", "8c", 0.25, 0.25, 0.25], ["Cu", "6b", 0, 0.5, 0.5], ["O", "24g", 0, 0.1573, 0.3171]], "relaxed_in": "r²SCAN", "starting_structure": "a calculated one from the Alexandria database"}, "values": {"magnetic_order": "antiferromagnetic", "kind_of_order_is_decided_in_this_method": true, "net_moment_μB_per_formula_unit": 0.0, "site_moments_μB": {"Cu": [0.51, -0.51], "O": [0.06, -0.06]}, "with_spin_orbit": {"sizes_of_spin_moments_μB": {"Cu": 0.51}}, "without_it_on_the_same_k_points": {"sizes_of_spin_moments_μB": {"Cu": 0.51}}, "list_of_orders": [{"order": "the ground state's order (spins opposed in all of the Cu–Cu pairs at 4.04 Å)", "energy_meV_per_magnetic_atom": -14.7}, {"order": "spins opposed in 1/3 of the Cu–Cu pairs at 4.04 Å", "energy_meV_per_magnetic_atom": -5.9}, {"order": "spins opposed in 2/3 of the Cu–Cu pairs at 4.04 Å", "energy_meV_per_magnetic_atom": -2.2}, {"order": "parallel spins", "energy_meV_per_magnetic_atom": 0}]}, "ground_state": {"method": "r²SCAN", "program": "dft", "energy_above_hull_meV_per_atom": 123}, "notes_on_the_results": {"notes": ["By their coarse meshes of k-points, the list's energies can be several meV off.", "Spins are opposed in all of the Cu–Cu pairs at 4.04 Å and in none at 5.72 Å. The spins form alternating (111) layers, 2.3 Å apart.", "This is the lowest state found from five collinear starts. The list's distances and energies, per Cu, are from rougher runs with fewer k-points, on the structure relaxed from parallel spins. With the full k-points, and relaxed only where that promised a gain, this state lies 20 meV per Cu below parallel spins. Relaxing this order promised next to no gain, so its structure is the one to which the parallel start relaxed. The list leaves out the state without moments, which lies at +85."]}}